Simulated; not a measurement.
{"material": "amorphous SiO₂/largely crystalline HfO₂ with an oxide layer of 50% Ce and 50% Ge", "family": "dipole layers between amorphous silica and largely crystalline hafnia", "design": {"dopant": "Ge", "codopant": "Ce", "share": 50}, "added_cations_1e14_per_cm2": {"Ce": 3.63, "Ge": 3.63}, "method": "Learned potentials made this structure. NEP89 quenched the two films, and PET-MAD relaxed them, and then, with every mass set to 25 u, melted the middle of the stack at 5000 K, held it at 3200 K for 4.5 ps, cooled it to 1400 K in 9 ps and then to 100 K, and relaxed it. r²SCAN in our DFT code at 500 eV (PAW, Γ point, dipole correction) then relaxed it for up to 12 steps, towards 0.12 eV/Å. Atoms tagged 0 stayed where the potentials put them, and those tagged 2 moved as one body. The undoped stacks' and crystalline oxides' values were calculated beforehand in our DFT code, with the same PAW files. A threshold shift is the vacuum step of a blank, which is the same stack with a layer of HfO₂, less this stack's.", "check_against_measurements": {"summary": "This method missed its check against measured shifts twice. At first, against the stack with no layer, only three of La, Al, Y, Mg and Sc had the right sign, where four were asked. The blank was brought in after that, and Ti, Ta, Sr and three lanthanides were tried, the last with Y standing in for them in the melt. Differences between layers were then 0.32 V off (root mean square), where 0.25 was allowed and predicting no change gives 0.44. Against the blank, ten of the 11 shifts were too negative, and two of the three measured as positive weren't reproduced. The most negative shift was about twice the largest reported for it, and for the four new elements with negative measured shifts, differences were no better than predicting none. So the check supports a large change's direction, and not its size. Most measured doses are unknown, and two values are inferred from abstracts. The other elements, and the gap, thickness and energy, are unchecked.", "properties": {"threshold shift": {"bar": "missed, with differences between layers 0.32 V off, where 0.25 was allowed and predicting no change gives 0.44, and two of three measured positive shifts not reproduced", "least_change_taken_as_resolved": "0.75 V"}}}, "limits": "There is no silicon channel, gate metal or fixed charge, and the layer was put at the interface by hand. The potentials have no explicit long-range electrostatics. PET-MAD's energies favour large dipoles more than r²SCAN's do, so it probably exaggerates differences between layers. The slab's free faces can set its gap. The melt's height is fixed by an assumed volume for each oxide, which the added thickness mostly repeats.", "zero_of_the_shifts": "The blank only adds HfO₂ to HfO₂, which should shift nothing, yet its vacuum step lies 0.26 ± 0.05 V from that of the stack with no layer, for an unknown cause. So the zero of these shifts is unsure by about that much, and those from the blank were mostly more negative than the measured ones.", "cells": 122, "threshold_shift_V": {"mean": -0.392, "standard_error": 0.061}, "added_thickness_angstrom": {"mean": 2.866, "standard_error": 0.022}, "slab_gap_r2SCAN_plus_HSE06_opening_eV": {"mean": 2.726, "standard_error": 0.056}, "energy_per_cation_from_crystalline_oxide_eV": {"mean": 0.455, "standard_error": 0.034}, "single_cells_shifts_V": [0.09, -1.3, -0.76, -0.72, -0.69, -1.06, -1.14, -1.11, -0.23, -0.99, -1.02, 0.08, -0.63, 0.56, 0.32, -0.42, -0.44, -1.24, 0.72, 1.0, -0.37, 0.19, 0.75, -0.09, -0.12, -0.18, -1.06, -1.03, -1.55, -1.08, -0.1, -1.24, -1.98, -0.66, 0.64, -0.98, -0.17, -0.69, -1.84, 0.48, -0.97, 0.41, 0.04, -1.43, -0.39, -0.61, 1.02, -0.13, -0.53, 1.05, -0.59, 0.68, 0.05, -0.24, -0.35, 0.12, -0.45, 0.42, -0.97, -0.48, 0.41, -0.35, -1.07, -0.15, -1.35, 0.54, -0.35, -0.95, -0.04, -0.36, 0.37, 0.78, -0.61, -0.36, -0.95, -0.89, -0.73, -1.65, -1.75, -0.98, -0.82, -0.48, -0.79, -0.68, -1.35, 0.25, -0.6, 0.11, -0.84, 1.13, -1.04, 0.05, 0.08, -0.35, -1.1, 0.21, -1.41, -1.12, -0.56, -0.23, -1.62, -0.3, 0.48, -0.23, -0.03, 0.04, -0.35, -0.55, 0.25, -0.12, -0.48, -0.14, 0.2, -0.33, 0.03, -1.61, 0.25, -0.07, -0.12, -0.12, 0.17, 0.21], "report": "Means over 122 cells, each ± its standard error. Learned potentials melted, quenched and relaxed them, and r²SCAN relaxed their middles further.\nLeft out: 6 because the gap was under 0.2 eV.\nThreshold shift from the blank: −0.39 ± 0.06 V. Single cells scatter by 0.67 V, with quartiles of −0.95, −0.36 and +0.07 V.\nThat is a dipole of −0.14 ± 0.02 D for each added cation, counted positive where the hafnia's side is positive.\nFrom the stack with no layer, the shift would be −0.13 ± 0.07 V. The check against measurements didn't settle which zero is better.\nFormal ionic charges on the same atoms, with no electronic screening, would give −1.58 ± 0.31 V from the blank.\nIn 4 of the cells, HSE06 at fixed atoms moves the shift by −0.05 ± 0.01 V. That isn't included.\nNo measured shift was compared for Ce.\nNo measured shift was compared for Ge.\nCe: effective coordination number 4.6, with Ce–O bonds of 2.21 Å. Of its oxygens, 34% also bind Si and 55% Hf. Its depths have a standard deviation of 2.1 Å.\nGe: effective coordination number 4.1, with Ge–O bonds of 1.77 Å. Of its oxygens, 30% also bind Si and 51% Hf. Its depths have a standard deviation of 2.1 Å.\nAgainst the stack with no layer, Si–O–Si bridges change by −2.1 ± 0.2 a cell, and oxygens on just one Si by +4.5 ± 0.4. Against the blank, whose HfO₂ itself opens about two bridges, they change by −0.1 ± 0.2 and +0.4 ± 0.4.\nThickness added to the stack with no layer: +2.87 ± 0.02 Å. The melt was held 2.77 Å taller, by an assumed 38.2 Å³ for each added cation with its oxygen, so this thickness mostly repeats an input.\nGap of the whole slab: 2.73 ± 0.06 eV, against 5.09 in the blank. It is r²SCAN's mean of 1.24 eV, plus the 1.49 eV that HSE06 adds in 4 of the cells.\nIn r²SCAN the highest filled state lies 93% on O, with 41% in the two unmelted outer layers. In r²SCAN the lowest empty state lies 96% on Ce, with 0% in the two unmelted outer layers. A state's shares are as our DFT code divides it among the atoms, and another division would give other shares.\nEnergy to take in a cation from CeO₂ (space group 225, relaxed in r²SCAN in VASP) and GeO₂ (space group 136, relaxed in r²SCAN in VASP): +0.46 ± 0.03 eV. It includes what the fast quench leaves in the glass.\nr²SCAN's root mean square force on the melted atoms was 0.24 eV/Å before it relaxed them. The largest force left in a cell has a median of 0.10 eV/Å, and is at most 3.28.", "run_times": ["melt and quench of 2 cells with the learned potential PET-MAD, 64 runs (168 atoms): 2,917 to 5,629 s each on 4 vCPUs (AMD EPYC, Intel Xeon).", "r²SCAN relaxation in our DFT code, 128 runs (168 atoms): 474 to 12,619 s each on 16 vCPUs (AMD EPYC, Intel Xeon).", "HSE06 single point in our DFT code, 4 runs (168 atoms): 518 to 1,249 s each on 16 vCPUs (AMD EPYC, Intel Xeon)."]}